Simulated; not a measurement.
{"formula": "Nb5Rh6Au", "space_group": "Immm", "property": "Mössbauer parameters", "of": {"nucleus": "197Au"}, "method": {"name": "r²SCAN", "program": "dft", "known_error": "Those of linear gold(I) were 11 to 38% too small, and those of square-planar gold(III) up to 1.9 mm/s off, most of all where the measured one is near zero."}, "notes": ["Spin–orbit coupling is left out, which can move the gradients at and beside Au. In our tests it moved some heavy elements' by next to nothing, and Bi's in Bi₂Se₃ by over half.", "The line was fitted to shifts from −1.47 to +2.45 mm/s, so one outside that range may be further off."], "structure": {"cell": {"a": 4.043, "b": 7.643, "c": 12.086}, "sites": [["Nb", "2a", 0, 0, 0], ["Nb", "4i", 0, 0, 0.3304], ["Nb", "4j", 0.5, 0, 0.1553], ["Rh", "4h", 0, 0.2463, 0.5], ["Rh", "8l", 0, 0.2523, 0.1689], ["Au", "2d", 0.5, 0, 0.5]], "relaxed_in": "r²SCAN", "starting_structure": "a calculated one from the Alexandria database"}, "values": {"sites": {"Au": {"isomer_shift_mm_per_s": null, "quadrupole_splitting_mm_per_s": 0.49, "Vzz_1e21_V_per_m2": 4.51, "asymmetry": 0.32, "Vzz_axis": "along c"}}}, "ground_state": {"method": "r²SCAN", "program": "dft", "energy_above_hull_meV_per_atom": 30, "magnetic_order": "none"}, "notes_on_the_results": {"notes": ["The parameters are for atoms at rest. Velocities are for the γ ray of 77.3 keV. The splitting has the sign of eQVzz, for the ground level's tabulated quadrupole moment Q of +547 mb (Stone, IAEA, INDC(NDS)-0833, 2021).", "At Au the isomer shift comes out as +3.57 mm/s.", "By Löwdin's projections in the DFT code, Au's d orbitals hold 9.53 electrons, and dxy + dx²−y² − (dxz + dyz)/2 − dz² is +0.02, with z along the axis of Vzz. These counts move charge from anions to cations, so they compare only between sites with like neighbours, and to about 0.03 electron. A positive imbalance makes Vzz more positive, but uneven p orbitals, which aren't counted, often outweigh it.", "The isomer shift is against a source in Pt, from the density at the nucleus by a straight line that is fitted to the measured shifts of 12 sites. It misses those by nearly a fifth of their range, so the shift isn't given as a value."]}, "run_times": {"this_property": ["r²SCAN single point with electric field gradients (12 atoms, 1,080 k-points): 2.5 min on 4 vCPUs (Intel Xeon).", "r²SCAN single point with electric field gradients on a coarser k-mesh as a check (12 atoms, 540 k-points): 33 s on 4 vCPUs (Intel Xeon).", "r²SCAN single point (12 atoms, 540 k-points): 18 s on 16 vCPUs (AMD EPYC).", "Together these used 17 vCPU-minutes."]}}